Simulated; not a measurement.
{"formula": "HfNF", "space_group": "P2_1/c", "property": "electric field gradients and quadrupole couplings", "method": {"name": "r²SCAN", "program": "dft", "known_error": "In our tests on 74 crystals, 83 quadrupole couplings of various elements lay typically 10% from the measured ones, and within 25% four times in five, though small ones can be far off."}, "notes": ["The gradients are for atoms at rest. Vzz is the tensor's principal value of largest size. A coupling is the size of eQVzz/h, for the isotope's tabulated quadrupole moment Q (Stone, IAEA, INDC(NDS)-0833, 2021).", "Spin–orbit coupling is left out, which can move the gradients at and beside Hf. In our tests it moved some heavy elements' by next to nothing, and Bi's in Bi₂Se₃ by over half.", "The remaining notes are on the crystal's structure and ground state.", "The gap in r²SCAN is typically 20 to 30% too narrow, by our tests."], "caution": "Some of these results are doubtful; see the notes after them.", "values": {"sites": {"Hf": {"Vzz_1e21_V_per_m2": 28.1, "asymmetry": 0.56, "isotope": "177Hf", "quadrupole_coupling_size_MHz": 2286, "highest_NQR_line_MHz": 474}, "N": {"Vzz_1e21_V_per_m2": 0.52, "asymmetry": 0.86, "Vzz_axis": "at 70° to its shortest bond (to Hf)", "isotope": "14N", "quadrupole_coupling_size_MHz": 0.256, "highest_NQR_line_MHz": 0.247}, "F": {"Vzz_1e21_V_per_m2": 4.82, "asymmetry": 0.99}}}, "structure": {"cell": {"a": 5.315, "b": 5.29, "c": 5.367, "beta": 99.92}, "sites": [["Hf", "4e", 0.1781, 0.0198, 0.2843], ["N", "4e", 0.0378, 0.747, 0.5086], ["F", "4e", 0.4518, 0.1658, 0.6632]], "relaxed_in": "r²SCAN", "starting_structure": "a calculated one, made by putting other elements into a structure from the Materials Project or the Crystallography Open Database and relaxing it with the learned potential PET-OMat"}, "ground_state": {"method": "r²SCAN", "program": "dft", "energy_above_hull_meV_per_atom": 0, "magnetic_order": "none"}, "notes_on_the_results": {"notes": ["By Löwdin's projections, N's p orbital along the axis of Vzz holds 1.43 electrons, and the two across it 1.43 each on average. These counts move charge from anions to cations, so they compare only between sites with like neighbours, and to about 0.03 electron. In our tests an imbalance of under 0.2 electron followed the gradient poorly.", "Where the asymmetry is near 1, Vzz's sign and axis say little."]}, "run_times": {"this_property": ["r²SCAN single point with electric field gradients (12 atoms, 240 k-points): 16 s on 4 vCPUs (AMD EPYC).", "r²SCAN single point (12 atoms, 240 k-points): 25 s on 4 vCPUs (AMD EPYC).", "Together these used 2.7 vCPU-minutes."]}}